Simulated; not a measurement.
{"formula": "Ba4Zn", "space_group": "I4/mmm", "property": "electric field gradients and quadrupole couplings", "method": {"name": "r²SCAN", "program": "dft", "known_error": "These runs use the DFT code's usual PAW data, as the ground state did."}, "notes": ["The gradients are for atoms at rest. Vzz is the tensor's principal value of largest size. A coupling is the size of eQVzz/h, for the isotope's tabulated quadrupole moment Q (Stone, IAEA, INDC(NDS)-0833, 2021). A site's number counts its element's sites in the structure's order.", "The gradients are those of the magnetic state, whose order, uneven filling of the orbitals or slight distortion can give a site a gradient or an asymmetry that the structure's symmetry forbids. Where it makes a site's atoms differ, the largest is given. An NQR line leaves out the hyperfine field of that order, which would split it.", "The remaining notes are on the crystal's structure and ground state.", "r²SCAN can give a metal moments that are too large, or that the real one lacks, and can choose the wrong order."], "caution": "Some of these results are doubtful; see the notes after them.", "values": {"sites": {"Ba1": {"Vzz_1e21_V_per_m2": -5.28, "asymmetry": 0.1, "isotope": "137Ba", "quadrupole_coupling_size_MHz": 30.1, "highest_NQR_line_MHz": 15.1}, "Ba2": {"Vzz_1e21_V_per_m2": 2.49, "asymmetry": 0.03, "isotope": "137Ba", "quadrupole_coupling_size_MHz": 14.2, "highest_NQR_line_MHz": 7.09}, "Zn": {"Vzz_1e21_V_per_m2": 1.16, "asymmetry": 0.18, "Vzz_axis": "at 52° to its shortest bond (to Ba)", "isotope": "67Zn", "quadrupole_coupling_size_MHz": 3.41, "highest_NQR_line_MHz": 1.02}}}, "structure": {"cell": {"a": 4.232, "c": 29.337}, "sites": [["Ba", "4e", 0, 0, 0.1901], ["Ba", "4e", 0, 0, 0.4352], ["Zn", "2a", 0, 0, 0]], "relaxed_in": "r²SCAN", "starting_structure": "a calculated one from the Alexandria database"}, "ground_state": {"method": "r²SCAN", "program": "dft", "energy_above_hull_meV_per_atom": null, "magnetic_order": "antiferromagnetic"}, "notes_on_the_results": {"notes": ["At Ba1 and Ba2, a coarser mesh of k-points may change the gradient by up to a quarter, or by 0.04 × 10²¹ V/m² where it is small.", "The remaining notes are on the crystal's structure and ground state.", "In its magnetic order, a distortion strains the crystal by up to 0.7% and shifts atoms by up to 0.04 Å, which is averaged out in the structure that is given.", "We don't give the energy above the hull, which is in doubt."]}, "run_times": {"this_property": ["r²SCAN single point with electric field gradients (10 atoms, 800 k-points, spin-polarised): 6.8 min on 16 vCPUs (Intel Xeon).", "r²SCAN single point with electric field gradients on a coarser k-mesh as a check (10 atoms, 405 k-points, spin-polarised): 2.9 min on 16 vCPUs (Intel Xeon).", "Together these used 2.6 vCPU-hours."]}}